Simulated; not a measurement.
{"material": "amorphous La₀.₅Ta₀.₅O₁.₂₂N₀.₅₂ on 3C-SiC", "family": "amorphous insulators on silicon, germanium and other cubic channels", "design": {"channel": "3C-SiC", "host": "Ta", "guest": "La", "share": 0.5, "nitrogen": 0.3}, "what": "one cell of amorphous La₀.₅Ta₀.₅O₁.₂₂N₀.₅₂", "formula": "La17Ta17N18O41", "method": "Quenched from the melt with the learned potential PET-MAD, which also gave the vibrations, and relaxed with its cell in r²SCAN (our DFT code). The gap with vibrations is from one snapshot, so its difference from the gap at rest is noisy. A gap is at Γ. It passes over one filled level for every 20 anions, and up to as many empty ones that are spread over fewer than ten atoms. The optical permittivity is from r²SCAN in VASP.", "check_against_measurements": {"summary": "This method failed its check, against internal photoemission from one group on 12 channels and photoemission from seven groups on silicon. Between channels, a change in the insulator's conduction edge over the channel's valence edge was 0.68 eV off (root mean square), where 0.5 was allowed and predicting no change gives 0.70. A change of insulator was 0.69 eV off for electrons, against 0.64, and 0.87 for holes, against 0.92. Without silica, both were about twice as far off as predicting no change. Against internal photoemission, the conduction edges of insulators other than silica lay 0.5 eV too low on silicon, on average, and 0.5 eV too high on germanium. Barriers for holes were 0.7 eV too high on average, and Al₂O₃'s and HfO₂'s on silicon 0.9 to 2.3 eV too high. Nine of the alloy channels weren't compared, SiGe among them. The channel's gap, which the barrier for electrons subtracts, is unchecked, as are the density, the permittivity and the bonds.", "properties": {}}, "caveats": ["By our own rule, a cell is partly crystallised if its cations' strongest Bragg peak is over half a perfect crystal's. Glassy ones have 0.15 to 0.4 of it, and some lie between.", "The hybrid's gaps of these glasses can miss those of real films by about 2 eV either way. Silica's is 9.9 eV against a measured 8.9 (Afanas'ev and Stesmans, 2000)."], "quench_ps": 13.8, "partly_crystallised": false, "density_g_cm3": 7.298, "optical_permittivity_zz": 5.066, "gap_ev": {"r2scan": 3.084, "hse06": 3.88, "dielectric_dependent_pbe0": 4.226, "dielectric_dependent_pbe0_with_vibrations": 4.042}, "cations": {"La": {"anions_around": 7.118, "median_bond_angstrom": 2.543}, "Ta": {"anions_around": 5.294, "median_bond_angstrom": 1.987}}, "largest_force_left_ev_angstrom": 0.056, "structure_from_learned_potential": {"lattice_angstrom": [[11.393, 0.0, 0.0], [0.0, 11.393, 0.0], [0.0, 0.0, 11.393]], "sites_fractional": [["Ta", 0.7551, 0.6662, 0.34], ["La", 0.5863, 0.3157, 0.9831], ["N", 0.1947, 0.837, 0.6458], ["La", 0.7128, 0.3436, 0.308], ["O", 0.351, 0.742, 0.4524], ["N", 0.6197, 0.6936, 0.4816], ["O", 0.5558, 0.379, 0.1832], ["La", 0.2541, 0.6222, 0.6569], ["O", 0.2148, 0.5588, 0.8673], ["Ta", 0.085, 0.2485, 0.3593], ["N", 0.3847, 0.5119, 0.3233], ["O", 0.8449, 0.3422, 0.1351], ["La", 0.5534, 0.3848, 0.6649], ["O", 0.1043, 0.6486, 0.1444], ["O", 0.3371, 0.0245, 0.5544], ["O", 0.0314, 0.1566, 0.0895], ["O", 0.7084, 0.8092, 0.9236], ["N", 0.2266, 0.1819, 0.3106], ["O", 0.5326, 0.5337, 0.0091], ["N", 0.6544, 0.1322, 0.689], ["La", 0.9385, 0.5159, 0.1549], ["O", 0.8926, 0.1711, 0.7152], ["Ta", 0.7687, 0.1722, 0.5777], ["O", 0.3379, 0.9524, 0.3416], ["Ta", 0.3468, 0.8004, 0.0058], ["O", 0.8274, 0.8029, 0.4103], ["Ta", 0.2716, 0.8853, 0.4891], ["O", 0.8505, 0.0304, 0.5259], ["N", 0.5926, 0.6161, 0.2729], ["O", 0.0791, 0.391, 0.2721], ["La", 0.2214, 0.2443, 0.6683], ["Ta", 0.4786, 0.535, 0.1783], ["Ta", 0.0557, 0.7644, 0.0377], ["Ta", 0.3807, 0.5206, 0.9281], ["O", 0.5485, 0.1132, 0.9329], ["O", 0.7479, 0.1538, 0.1923], ["Ta", 0.4507, 0.0485, 0.0574], ["O", 0.3273, 0.4602, 0.0771], ["O", 0.1351, 0.5969, 0.4901], ["La", 0.4639, 0.0662, 0.7373], ["La", 0.1998, 0.2919, 0.0872], ["Ta", 0.1565, 0.92, 0.7876], ["O", 0.8237, 0.9987, 0.0268], ["O", 0.3752, 0.1932, 0.0599], ["N", 0.4247, 0.3914, 0.8387], ["La", 0.9626, 0.8452, 0.5623], ["O", 0.1594, 0.2871, 0.8638], ["O", 0.7718, 0.8396, 0.6662], ["N", 0.1809, 0.8264, 0.9296], ["N", 0.8389, 0.5279, 0.3653], ["O", 0.2464, 0.0574, 0.7874], ["Ta", 0.6363, 0.8356, 0.569], ["Ta", 0.5503, 0.7731, 0.8365], ["O", 0.5834, 0.4258, 0.4559], ["N", 0.7854, 0.3429, 0.6089], ["O", 0.3052, 0.9558, 0.0933], ["O", 0.8128, 0.6838, 0.1808], ["N", 0.8031, 0.2178, 0.927], ["O", 0.6825, 0.1794, 0.4282], ["La", 0.1384, 0.9993, 0.2267], ["Ta", 0.5008, 0.5635, 0.4396], ["Ta", 0.828, 0.3213, 0.78], ["La", 0.5032, 0.8327, 0.2741], ["O", 0.6884, 0.4036, 0.826], ["O", 0.5171, 0.0409, 0.2056], ["N", 0.9768, 0.8729, 0.1342], ["O", 0.6206, 0.6428, 0.7666], ["O", 0.0805, 0.2821, 0.5196], ["N", 0.5223, 0.8624, 0.6936], ["N", 0.9164, 0.7084, 0.9738], ["O", 0.9426, 0.6597, 0.6438], ["N", 0.9373, 0.449, 0.7924], ["La", 0.8172, 0.6439, 0.7982], ["La", 0.4238, 0.1331, 0.3992], ["La", 0.9728, 0.4827, 0.5526], ["Ta", 0.8649, 0.1812, 0.0763], ["N", 0.4016, 0.694, 0.8717], ["O", 0.1252, 0.8854, 0.4116], ["O", 0.9816, 0.1246, 0.3248], ["O", 0.4282, 0.5427, 0.5893], ["N", 0.4807, 0.8944, 0.9605], ["N", 0.385, 0.7025, 0.138], ["La", 0.2153, 0.6196, 0.3139], ["La", 0.7806, 0.0096, 0.3321], ["O", 0.6953, 0.8684, 0.1913], ["La", 0.7965, 0.0205, 0.8231], ["O", 0.9964, 0.9396, 0.7678], ["Ta", 0.0969, 0.4371, 0.852], ["Ta", 0.8079, 0.8321, 0.0713], ["O", 0.0667, 0.4358, 0.0158], ["O", 0.1534, 0.4407, 0.682], ["O", 0.5964, 0.9436, 0.4476], ["O", 0.4139, 0.2358, 0.6007]]}, "structure_after_r2scan": {"lattice_angstrom": [[11.316, 0.171, -0.244], [0.171, 11.447, -0.369], [-0.244, -0.369, 11.165]], "sites_fractional": [["Ta", 0.7555, 0.6758, 0.3328], ["La", 0.6168, 0.2893, 0.0258], ["N", 0.2022, 0.8715, 0.6613], ["La", 0.7014, 0.3642, 0.3679], ["O", 0.3663, 0.7595, 0.4495], ["N", 0.6291, 0.725, 0.4735], ["O", 0.5619, 0.3802, 0.2103], ["La", 0.2331, 0.6519, 0.6881], ["O", 0.1784, 0.5803, 0.8936], ["Ta", 0.0773, 0.259, 0.3236], ["N", 0.3951, 0.5235, 0.3391], ["O", 0.9955, 0.2906, 0.1617], ["La", 0.5305, 0.4203, 0.6869], ["O", 0.0911, 0.6226, 0.1437], ["O", 0.3313, 0.0465, 0.57], ["O", 0.062, 0.0944, 0.0447], ["O", 0.713, 0.8048, 0.9182], ["N", 0.2218, 0.1935, 0.2812], ["O", 0.5148, 0.4998, 0.0132], ["N", 0.6332, 0.0553, 0.6641], ["La", 0.9427, 0.4907, 0.1512], ["O", 0.8549, 0.1535, 0.7187], ["Ta", 0.7369, 0.1448, 0.5797], ["O", 0.3344, 0.963, 0.3499], ["Ta", 0.3458, 0.7947, 0.9996], ["O", 0.8485, 0.8022, 0.3947], ["Ta", 0.2755, 0.8993, 0.4953], ["O", 0.8413, 0.0358, 0.4984], ["N", 0.5904, 0.6304, 0.2632], ["O", 0.0799, 0.4387, 0.3205], ["La", 0.2297, 0.2615, 0.6496], ["Ta", 0.478, 0.5313, 0.1885], ["Ta", 0.0652, 0.7277, 0.0219], ["Ta", 0.3515, 0.5118, 0.9436], ["O", 0.5893, 0.0901, 0.9407], ["O", 0.7688, 0.2174, 0.1882], ["Ta", 0.4752, 0.0378, 0.057], ["O", 0.3074, 0.4465, 0.0881], ["O", 0.1432, 0.6322, 0.4947], ["La", 0.4505, 0.0427, 0.7588], ["La", 0.1967, 0.2564, 0.0309], ["Ta", 0.1503, 0.9444, 0.8103], ["O", 0.8266, 0.9991, 0.061], ["O", 0.3995, 0.1812, 0.0384], ["N", 0.3544, 0.3922, 0.8256], ["La", 0.9715, 0.8578, 0.5587], ["O", 0.1152, 0.283, 0.8199], ["O", 0.7794, 0.8486, 0.6653], ["N", 0.1814, 0.8271, 0.9321], ["N", 0.8317, 0.5329, 0.3671], ["O", 0.2447, 0.0771, 0.8267], ["Ta", 0.6344, 0.8703, 0.5741], ["Ta", 0.5464, 0.7552, 0.8306], ["O", 0.591, 0.4793, 0.4967], ["N", 0.733, 0.3176, 0.6215], ["O", 0.3406, 0.9487, 0.1088], ["O", 0.8139, 0.6643, 0.1654], ["N", 0.8343, 0.2231, 0.9458], ["O", 0.6558, 0.176, 0.4216], ["La", 0.1463, 0.9901, 0.2179], ["Ta", 0.4917, 0.6075, 0.4625], ["Ta", 0.8115, 0.3154, 0.7818], ["La", 0.4988, 0.8367, 0.2756], ["O", 0.6681, 0.3697, 0.8502], ["O", 0.55, 0.0474, 0.2076], ["N", 0.9871, 0.8434, 0.1227], ["O", 0.6247, 0.6181, 0.767], ["O", 0.073, 0.282, 0.4952], ["N", 0.5159, 0.8436, 0.69], ["N", 0.9185, 0.6828, 0.9585], ["O", 0.9777, 0.6778, 0.6499], ["N", 0.9126, 0.4496, 0.777], ["La", 0.8249, 0.6582, 0.7677], ["La", 0.4348, 0.1405, 0.4084], ["La", 0.0011, 0.4981, 0.5198], ["Ta", 0.9022, 0.1589, 0.0842], ["N", 0.4015, 0.6764, 0.87], ["O", 0.1281, 0.8956, 0.4157], ["O", 0.9838, 0.1141, 0.2868], ["O", 0.4117, 0.5827, 0.6035], ["N", 0.4788, 0.8892, 0.943], ["N", 0.3693, 0.6934, 0.1285], ["La", 0.2123, 0.6085, 0.3115], ["La", 0.7673, 0.0276, 0.2972], ["O", 0.7021, 0.8516, 0.1919], ["La", 0.7835, 0.0103, 0.8412], ["O", 0.9895, 0.9544, 0.7762], ["Ta", 0.0749, 0.4421, 0.8355], ["Ta", 0.8213, 0.8062, 0.0728], ["O", 0.0655, 0.4212, 0.001], ["O", 0.1474, 0.4596, 0.6773], ["O", 0.5793, 0.9569, 0.4367], ["O", 0.4189, 0.2676, 0.5795]]}, "run_times": ["r²SCAN and HSE06 on the channel's crystal in our DFT code (8 atoms): 9 s on 16 vCPUs (AMD EPYC).", "melt, quench and vibrations of the glass with PET-MAD, 6 runs (93 atoms): 2,244 to 2,349 s each on 4 vCPUs (AMD EPYC).", "r²SCAN relaxation of the glass in our DFT code, 6 runs (93 atoms): 164 to 508 s each on 16 vCPUs (AMD EPYC, Intel Xeon).", "levels of the glass in our DFT code, once with HSE06 and twice with dielectric-dependent PBE0, 6 runs (93 atoms): 208 to 1,402 s each on 16 vCPUs (AMD EPYC, Intel Xeon).", "melt and quench of the insulator on the channel with PET-MAD, 10 runs (224 atoms): 873 to 1,614 s each on 16 vCPUs (AMD EPYC).", "r²SCAN relaxation of the stack in our DFT code, 10 runs (224 atoms): 116 to 473 s each on 16 vCPUs (AMD EPYC, Intel Xeon)."]}